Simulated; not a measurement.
{"formula": "La6BiAs5", "space_group": "C2/m", "property": "band gap", "method": {"name": "HSE06, without phonons or spin–orbit coupling, but for the values that name the coupling", "program": "dft", "known_error": "In our tests HSE06 closed several narrow gaps, of up to 0.3 eV, and an optical one of 0.75 eV. A zero can also be false where the real crystal has a lower symmetry."}, "caution": "The crystal's structure or ground state is in some doubt; see the notes after the results.", "values": {"band_gap_eV": 0.0, "band_gap_with_spin_orbit_eV": 0.0}, "structure": {"cell": {"a": 7.661, "b": 13.265, "c": 7.652, "beta": 109.53}, "sites": [["La", "4i", 0.2593, 0, 0.7435], ["La", "8j", 0.2421, 0.3274, 0.7446], ["Bi", "2a", 0, 0, 0], ["As", "2d", 0, 0.5, 0.5], ["As", "4g", 0, 0.3332, 0], ["As", "4h", 0, 0.1644, 0.5]], "relaxed_in": "r²SCAN+rVV10", "starting_structure": "a calculated one from the Alexandria database"}, "ground_state": {"method": "r²SCAN+rVV10", "program": "dft", "energy_above_hull_meV_per_atom": 22, "band_gap_eV": 0.0, "band_gap_with_spin_orbit_eV": 0.0, "magnetic_order": "none"}, "notes_on_the_results": {"notes": ["The valence and conduction bands overlap, by at least 0.16 eV.", "When HSE06 is made self-consistent with spin–orbit coupling, any gap is still under 0.05 eV.", "The remaining notes are on the crystal's structure and ground state.", "The ground state's bands, in r²SCAN+rVV10, touch or overlap only slightly, and that functional can close a real gap.", "Spin–orbit coupling takes the ground state's density of states at the Fermi level from 0.04 to 0.07 per eV per atom."]}, "run_times": {"this_property": ["HSE06 single point (12 atoms, 36 k-points): 27 s on 16 vCPUs (AMD EPYC).", "HSE06+SOC single point (12 atoms, 36 k-points): 5.0 min on 16 vCPUs (AMD EPYC).", "Together these used 87 vCPU-minutes."]}}